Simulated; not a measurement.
{"formula": "YMg5Ir", "space_group": "Cmcm", "property": "optical response and colour of a metal", "method": {"name": "r²SCAN", "program": "dft", "known_error": "In our tests on 21 metals, its reflectance near 633 nm missed the measured one by 4 percentage points in the median, but by 19 to 28 in copper, TiN and AuAl₂, and in an earlier test by 38 in VN."}, "notes": ["The spectrum is that of independent particles, without local fields or spin–orbit coupling. The free electrons' damping isn't calculated, but taken as 0.1 eV. The transitions between bands are smeared by 0.1 eV, and their lifetimes, which would smooth peaks and dips, are left out.", "A reflectance is a flat surface's at normal incidence, and the colour is that of its mirror reflection in daylight. They and ε are means over polarisations. The film is free-standing and has that mean ε, and the sunlight is AM1.5G. The sphere is far smaller than the wavelength, and a value for a range is a mean over photon energy. The dip is the lowest clear local minimum from 390 to 750 nm, and its place is only rough.", "The lowest plasmon is taken as the first energy at which ε₁ rises through zero with an ε₂ under 2, or under 5 if that zero is sharp. The strongest peak of energy loss can lie far higher. Over 8 eV ε₁ often grazes zero, so the plasmon can be many eV wide, and another zero could have counted. Its energy hasn't been tested against measurement."], "structure": {"cell": {"a": 4.268, "b": 10.018, "c": 14.235}, "sites": [["Y", "4c", 0, 0.112, 0.25], ["Mg", "4a", 0, 0, 0], ["Mg", "8f", 0, 0.2963, 0.5755], ["Mg", "8f", 0, 0.3967, 0.1439], ["Ir", "4c", 0, 0.813, 0.25]], "relaxed_in": "r²SCAN", "starting_structure": "a guess, made by putting other elements into another crystal's structure, and relaxing or resizing it with learned potentials"}, "values": {"unscreened_plasma_energy_of_free_electrons_eV": 3.94, "least_unscreened_plasma_energy_over_polarisations_eV": 3.11, "polarisation_of_plasmon_and_onset": "along a", "lowest_plasmon_eV": 12.24, "interband_onset_eV": null, "reflectance_percent": {"450 nm": 61, "550 nm": 62, "633 nm": 67, "650 nm": 67}, "permittivity_at_633_nm": {"ε1": -11, "ε2": 16}, "dip_in_reflectance": {"wavelength_nm": 510, "reflectance_percent": 59}, "interband_ε2": {"0.5 eV": 112, "0.75 eV": 78, "1 eV": 50, "1.25 eV": 37, "1.5 eV": 24, "2 eV": 15, "3 eV": 11, "5 eV": 3.2}, "plasmonic_quality_−ε1/ε2_at_633_nm": 0.7, "colour_CIELAB": {"L*": 83, "a*": 3, "b*": 2, "C*": 4}, "sunlight_absorbed_by_an_opaque_piece_percent": 30, "daylight_through_a_10_nm_film_percent": 28, "width_of_hyperbolic_range_eV": 0.0, "absorption_of_a_small_sphere_in_water_um2_per_um3": {"400 to 700 nm": 18, "700 to 1350 nm": 3.7}, "mean_interband_ε2_from_800_to_2500_nm": 57}, "ground_state": {"method": "r²SCAN", "program": "dft", "energy_above_hull_meV_per_atom": 3, "magnetic_order": "none"}, "notes_on_the_results": {"notes": ["The free electrons' plasma energy is 3.94 eV (5.2 along a, 3.1 along b and 3.2 along c). The plasmon is given for light polarised along a, where the crystal conducts best. With the transitions between bands, the lowest plasmon lies at 12.24 eV, where that polarisation's ε₁ rises through zero and ε₂, with the free electrons' part, is 0.54.", "For light polarised along a, the ε₂ of the transitions between bands is already over 1 at 0.3 eV, the lowest energy that is looked at, so no onset is given. A clear window, in which it stays under 1 just above the plasmon, is looked for only where the plasmon lies under 5 eV.", "At 633 nm, depending on the polarisation, it reflects 68% along a, 67% along b and 65% along c, a contrast of 3 points.", "The absorption of a small sphere of it in water has no strong, clear peak between 0.5 and 5 eV, but rises to 172 μm² per μm³ by 5 eV. The sphere's plasmon needs ε₁ near −3.5 and a small ε₂.", "From 0.44 eV to 0.60 eV, ε₁ is negative for one polarisation and positive for another. But to count as hyperbolic it has to be larger in size than ε₂ in both, and no such range is 0.05 eV wide. Within that stretch it comes nearest at 0.52 eV, where ε is −75 + 117i along a, 6.4 + 114i along b and −26 + 129i along c."]}, "run_times": {"this_property": ["r²SCAN single point with independent-particle optics (14 atoms, 240 k-points, 120-point k-mesh for the optics, 186 bands, k·p interpolation between the k-points): 56 s on 16 vCPUs (AMD EPYC)."]}}